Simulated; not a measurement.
{"material": "amorphous SiO₂/largely crystalline HfO₂ with an oxide layer of Hg", "family": "dipole layers between amorphous silica and largely crystalline hafnia", "design": {"dopant": "Hg", "codopant": null, "share": 50}, "added_cations_1e14_per_cm2": {"Hg": 7.26}, "method": "Learned potentials made this structure. NEP89 quenched the two films, and PET-MAD relaxed them, and then, with every mass set to 25 u, melted the middle of the stack at 5000 K, held it at 3200 K for 4.5 ps, cooled it to 1400 K in 9 ps and then to 100 K, and relaxed it. r²SCAN at 500 eV (PAW, Γ point, dipole correction) then relaxed it for up to 12 steps, towards 0.12 eV/Å. Atoms tagged 0 stayed where the potentials put them, and those tagged 2 moved as one body. The undoped stacks' and crystalline oxides' values were calculated beforehand in the DFT code, with the same PAW files. A threshold shift is the vacuum step of a blank, which is the same stack with a layer of HfO₂, less this stack's.", "check_against_measurements": "This method missed its check: for six elements, differences between mean shifts were 0.32 V off, where 0.25 was allowed and predicting no change gives 0.44. That supports a large change's direction, and not its size. The other quantities are unchecked. No measured shift was compared for Hg.", "limits": "There is no silicon channel, gate metal or fixed charge, and the layer was put at the interface by hand. The potentials have no explicit long-range electrostatics. PET-MAD's energies favour large dipoles more than r²SCAN's do, so it probably exaggerates differences between layers. The slab's free faces can set its gap. The melt's height is fixed by an assumed volume for each oxide, which the added thickness mostly repeats.", "note": "This is one small glass. Its step scatters from glass to glass by 0.6 to 1.2 V, depending on the layer, so only the mean of many is a prediction. A state's shares are as the DFT code divides it among the atoms, and another division would give other shares.", "zero_of_the_shifts": "The blank only adds HfO₂ to HfO₂, which should shift nothing, yet its vacuum step lies 0.26 ± 0.05 V from that of the stack with no layer, for an unknown cause. So the zero of these shifts is unsure by about that much, and those from the blank were mostly more negative than the measured ones.", "r2SCAN": {"vacuum_step_hafnia_less_silica_eV": -0.399, "slab_gap_eV": 1.632, "highest_filled_state_shares": {"O": 0.95, "Si": 0.0, "Hf": 0.05, "Hg": 0.0}, "lowest_empty_state_shares": {"O": 0.48, "Si": 0.02, "Hf": 0.03, "Hg": 0.48}, "threshold_shift_V": -0.989, "largest_force_left_eV_per_angstrom": 0.243, "dopants": {"Hg": {"effective_coordination_number": 2.32, "oxygen_bond_angstrom": 2.078, "share_of_its_oxygens_on_Si": 0.23, "share_of_its_oxygens_on_Hf": 0.69}}, "Si_O_Si_bridges": 46, "oxygens_on_one_Si": 4, "O_O_bonds": 0}, "structure_from_the_learned_potentials": {"cell_angstrom": [10.5, 10.5, 29.0], "elements": "O O O Si O O Si Si O O O O O O Si O O Si Si O O O Si O O Si Si Si Si O O O Si Si O O O O O O O O O Si O Si O O O O O O Si Si Si O Si O Si O Si O O Si O Si Si O O O O O O O Hf O O O Hf O O O Hf O O O O Hf Hf Hf O Hf Hf Hf O Hf Hf O Hf O Hf Hf O O O Hf Hf O O O O O Hf O O O Hf O O O Hf Hf O Hf O Hf Hf O O O O O O O O O Hf O O O O O O O Hg O O O Hg Hg O O O Hg Hg O O Hg Hg Hg", "tags": "0010101110110011100001100000111101010111100011001100110001111111000011002121222112111212221121211121112122122111121222122221211111122211222212121111111111111111", "positions_angstrom": [[1.993, 1.491, 8.787], [4.124, 2.274, 7.39], [2.05, 9.291, 12.921], [9.264, 4.665, 5.866], [0.094, 9.995, 11.309], [5.684, 2.677, 5.358], [6.064, 10.289, 8.745], [3.803, 4.204, 11.001], [0.85, 8.558, 9.605], [8.797, 4.752, 7.42], [7.481, 8.704, 12.037], [0.913, 5.832, 9.698], [2.145, 7.383, 7.85], [10.11, 0.345, 8.542], [6.524, 5.332, 10.507], [9.935, 8.659, 13.332], [3.444, 3.696, 9.53], [0.971, 0.713, 7.779], [4.201, 2.12, 5.784], [4.209, 0.537, 5.422], [8.827, 8.846, 5.875], [4.502, 2.873, 11.638], [10.168, 9.666, 9.761], [0.707, 1.694, 6.497], [6.186, 9.282, 5.855], [2.077, 8.446, 6.617], [9.853, 7.606, 6.185], [4.667, 9.713, 6.243], [5.089, 1.364, 11.292], [4.527, 9.376, 13.883], [7.496, 4.57, 11.569], [6.605, 4.603, 9.053], [0.854, 7.152, 8.815], [8.887, 3.754, 11.286], [7.365, 2.613, 7.489], [4.97, 5.353, 10.995], [4.688, 10.034, 7.831], [3.918, 0.388, 11.851], [10.229, 4.638, 11.671], [0.92, 7.133, 11.938], [2.813, 0.93, 14.323], [10.065, 7.369, 7.811], [2.804, 2.816, 5.211], [7.881, 3.848, 8.407], [5.584, 1.06, 9.728], [7.68, 1.601, 13.09], [1.689, 9.894, 7.222], [1.978, 3.761, 7.488], [8.832, 3.4, 9.683], [7.164, 6.784, 10.301], [3.549, 8.567, 5.942], [7.71, 10.076, 7.878], [3.311, 10.298, 13.27], [0.998, 5.614, 11.313], [2.926, 2.761, 8.357], [8.186, 3.61, 5.192], [1.425, 3.113, 6.103], [6.169, 9.073, 9.79], [8.335, 9.004, 13.358], [7.724, 8.12, 14.522], [7.418, 8.347, 10.483], [8.826, 2.415, 12.216], [6.446, 1.201, 12.136], [0.674, 8.755, 12.28], [9.304, 6.249, 5.449], [7.235, 2.443, 5.867], [7.643, 9.903, 6.268], [7.726, 0.898, 5.576], [8.789, 8.85, 9.829], [1.524, 6.618, 17.732], [0.268, 4.088, 5.532], [0.856, 7.983, 5.634], [8.404, 4.875, 23.755], [1.077, 10.217, 17.76], [1.859, 3.122, 23.379], [10.066, 1.649, 16.122], [8.401, 1.376, 23.751], [0.388, 10.124, 21.994], [9.774, 8.373, 22.28], [4.483, 8.719, 16.64], [5.207, 1.526, 16.367], [0.386, 3.125, 21.992], [0.385, 4.841, 18.283], [1.791, 4.918, 19.668], [9.587, 4.887, 20.1], [3.111, 10.13, 21.796], [7.022, 8.224, 19.842], [1.86, 10.124, 23.381], [1.86, 6.622, 23.375], [7.111, 6.623, 23.383], [4.26, 1.612, 20.036], [7.814, 10.093, 19.754], [4.526, 8.375, 22.277], [0.14, 8.378, 18.407], [3.154, 8.375, 23.747], [8.199, 6.558, 19.72], [5.518, 1.654, 18.463], [4.209, 3.394, 18.078], [7.107, 3.123, 23.38], [9.567, 1.485, 20.111], [8.184, 3.209, 19.707], [10.406, 1.371, 18.267], [0.711, 1.374, 23.807], [4.289, 6.426, 18.103], [3.154, 4.873, 23.746], [9.774, 1.374, 22.28], [8.285, 7.122, 16.266], [5.963, 8.377, 23.808], [5.636, 3.122, 21.989], [10.038, 8.191, 16.29], [7.065, 8.603, 16.889], [6.884, 6.396, 17.971], [5.575, 4.883, 18.618], [3.113, 6.625, 21.791], [7.051, 1.504, 19.869], [5.639, 6.625, 21.993], [4.521, 1.373, 22.28], [0.713, 4.876, 23.805], [9.496, 3.257, 18.125], [8.362, 10.124, 21.796], [7.109, 10.124, 23.38], [9.772, 4.874, 22.28], [8.404, 8.374, 23.753], [5.579, 8.136, 18.33], [0.713, 8.371, 23.806], [3.003, 3.196, 19.711], [2.904, 6.766, 19.663], [5.98, 10.191, 18.6], [6.772, 3.271, 18.109], [8.285, 5.35, 15.466], [6.999, 4.898, 20.077], [8.361, 6.624, 21.797], [0.388, 6.623, 21.986], [5.962, 4.873, 23.804], [9.5, 8.262, 20.103], [9.493, 6.502, 18.077], [4.525, 4.873, 22.275], [5.96, 1.373, 23.806], [3.107, 3.119, 21.792], [3.153, 1.375, 23.755], [4.301, 4.878, 20.198], [8.358, 3.127, 21.796], [4.385, 8.123, 20.041], [5.64, 10.125, 21.987], [2.011, 2.47, 15.438], [2.432, 4.856, 11.659], [8.282, 0.14, 13.612], [1.255, 4.079, 16.486], [2.86, 9.643, 17.155], [2.8, 5.88, 16.198], [1.626, 8.238, 19.658], [4.326, 5.368, 14.797], [9.176, 10.11, 18.302], [4.603, 7.389, 14.307], [5.328, 3.407, 15.239], [1.503, 2.392, 18.737], [7.218, 2.428, 14.372], [9.913, 10.148, 15.645], [6.217, 10.239, 15.794], [9.011, 3.462, 15.617]]}, "structure_after_r2SCAN": {"cell_angstrom": [10.5, 10.5, 29.0], "elements": "O O O Si O O Si Si O O O O O O Si O O Si Si O O O Si O O Si Si Si Si O O O Si Si O O O O O O O O O Si O Si O O O O O O Si Si Si O Si O Si O Si O O Si O Si Si O O O O O O O Hf O O O Hf O O O Hf O O O O Hf Hf Hf O Hf Hf Hf O Hf Hf O Hf O Hf Hf O O O Hf Hf O O O O O Hf O O O Hf O O O Hf Hf O Hf O Hf Hf O O O O O O O O O Hf O O O O O O O Hg O O O Hg Hg O O O Hg Hg O O Hg Hg Hg", "tags": "0010101110110011100001100000111101010111100011001100110001111111000011002121222112111212221121211121112122122111121222122221211111122211222212121111111111111111", "positions_angstrom": [[1.993, 1.491, 8.787], [4.124, 2.274, 7.39], [2.145, 9.324, 12.926], [9.264, 4.665, 5.866], [0.209, 10.036, 11.306], [5.684, 2.677, 5.358], [6.085, 10.262, 8.752], [3.849, 4.191, 10.986], [0.833, 8.548, 9.606], [8.797, 4.752, 7.42], [7.45, 8.686, 12.115], [0.943, 5.833, 9.69], [2.145, 7.383, 7.85], [10.11, 0.345, 8.542], [6.573, 5.326, 10.532], [9.988, 8.611, 13.248], [3.471, 3.699, 9.511], [0.971, 0.713, 7.779], [4.201, 2.12, 5.784], [4.209, 0.537, 5.422], [8.827, 8.846, 5.875], [4.543, 2.859, 11.605], [10.191, 9.688, 9.794], [0.707, 1.694, 6.497], [6.186, 9.282, 5.855], [2.077, 8.446, 6.617], [9.853, 7.606, 6.185], [4.667, 9.713, 6.243], [5.192, 1.369, 11.304], [4.614, 9.57, 14.007], [7.548, 4.538, 11.574], [6.628, 4.618, 9.065], [0.854, 7.152, 8.815], [8.957, 3.757, 11.26], [7.365, 2.613, 7.489], [5.018, 5.338, 11.002], [4.688, 10.034, 7.831], [4.043, 0.351, 11.815], [10.273, 4.67, 11.654], [1.044, 7.146, 11.922], [2.839, 1.048, 14.185], [10.065, 7.369, 7.811], [2.804, 2.816, 5.211], [7.881, 3.848, 8.407], [5.694, 1.044, 9.741], [7.843, 1.624, 13.083], [1.689, 9.894, 7.222], [1.978, 3.761, 7.488], [8.864, 3.416, 9.656], [7.226, 6.779, 10.359], [3.549, 8.567, 5.942], [7.71, 10.076, 7.878], [3.407, 10.346, 13.26], [1.062, 5.63, 11.307], [2.926, 2.761, 8.357], [8.186, 3.61, 5.192], [1.425, 3.113, 6.103], [6.183, 9.034, 9.789], [8.415, 9.004, 13.374], [7.858, 8.127, 14.591], [7.425, 8.354, 10.547], [8.957, 2.392, 12.137], [6.54, 1.311, 12.18], [0.778, 8.772, 12.275], [9.304, 6.249, 5.449], [7.235, 2.443, 5.867], [7.643, 9.903, 6.268], [7.726, 0.898, 5.576], [8.79, 8.916, 9.922], [1.855, 6.823, 17.201], [0.268, 4.088, 5.532], [0.856, 7.983, 5.634], [9.184, 5.237, 23.852], [1.689, 10.458, 17.51], [2.64, 3.484, 23.476], [10.534, 1.898, 16.16], [9.182, 1.738, 23.848], [1.168, 10.485, 22.091], [10.555, 8.734, 22.377], [5.28, 9.108, 16.73], [5.83, 1.831, 16.542], [1.166, 3.486, 22.089], [1.032, 5.214, 18.203], [2.558, 5.263, 19.462], [10.348, 5.256, 20.152], [3.891, 10.492, 21.893], [7.767, 8.587, 19.935], [2.641, 10.485, 23.478], [2.641, 6.984, 23.472], [7.891, 6.984, 23.48], [5.038, 1.997, 20.182], [8.58, 10.456, 19.873], [5.307, 8.737, 22.374], [0.761, 8.674, 18.281], [3.935, 8.737, 23.844], [8.934, 6.93, 19.832], [6.257, 2.007, 18.618], [4.926, 3.731, 18.205], [7.887, 3.484, 23.477], [10.315, 1.795, 20.195], [8.951, 3.562, 19.801], [11.157, 1.658, 18.342], [1.492, 1.736, 23.904], [4.956, 6.787, 18.209], [3.935, 5.234, 23.843], [10.554, 1.735, 22.377], [8.784, 7.346, 16.31], [6.744, 8.739, 23.905], [6.417, 3.484, 22.086], [10.48, 8.464, 16.165], [7.859, 9.006, 17.016], [7.528, 6.774, 18.028], [6.286, 5.231, 18.712], [3.893, 6.986, 21.888], [7.811, 1.866, 19.989], [6.419, 6.987, 22.09], [5.302, 1.734, 22.377], [1.494, 5.238, 23.902], [10.27, 3.532, 18.216], [9.142, 10.485, 21.893], [7.89, 10.485, 23.477], [10.553, 5.235, 22.377], [9.185, 8.735, 23.85], [6.288, 8.524, 18.432], [1.494, 8.732, 23.903], [3.692, 3.502, 19.795], [3.736, 7.068, 19.826], [6.732, 10.555, 18.732], [7.515, 3.626, 18.213], [8.793, 5.501, 15.622], [7.74, 5.264, 20.143], [9.141, 6.985, 21.894], [1.169, 6.984, 22.083], [6.742, 5.235, 23.901], [10.296, 8.592, 20.142], [10.087, 6.846, 18.106], [5.306, 5.235, 22.372], [6.741, 1.734, 23.903], [3.888, 3.481, 21.89], [3.933, 1.737, 23.852], [5.03, 5.241, 20.305], [9.139, 3.489, 21.893], [5.129, 8.504, 20.155], [6.421, 10.486, 22.084], [2.451, 2.596, 15.442], [2.479, 4.84, 11.642], [8.398, 0.138, 13.563], [1.928, 4.168, 16.586], [3.54, 9.922, 17.061], [3.447, 6.14, 16.167], [2.377, 8.37, 19.324], [5.166, 5.646, 15.075], [9.906, 10.445, 18.378], [5.234, 7.696, 14.476], [5.916, 3.664, 15.418], [2.359, 2.348, 18.964], [7.569, 2.459, 14.408], [10.315, 10.428, 15.66], [7.061, 10.698, 16.071], [9.49, 3.636, 15.723]]}, "run_times": ["melt and quench of 2 cells with the learned potential PET-MAD, 64 runs (160 atoms): 2,447 to 7,797 s each on 4 vCPUs (AMD EPYC, Intel Xeon).", "r²SCAN relaxation, 121 runs (160 atoms): 114 to 1,939 s each on 16 vCPUs (AMD EPYC, Intel Xeon).", "HSE06 single point, 3 runs (160 atoms): 553 to 1,151 s each on 16 vCPUs (AMD EPYC, Intel Xeon)."]}